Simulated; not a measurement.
{"film": "amorphous Ga₂O₃", "defect": "one added H", "method": "Plane-wave PAW DFT in VASP 6.6.1, with the potentials In_d, Ga_d_GW, Zn, O and H, at 450 eV, in a periodic amorphous cell of about 72 metal atoms, made self-consistent at the one k-point (¼, ¼, ¼). Each run begins with a rough one in PBEsol, which in a charged cell gives a BRMIX warning, as it starts from neutral atoms. Every run is a single point at a structure that r²SCAN relaxed in our DFT code, in a cell that a learned potential had quenched. A defect's structure is a minimum from a search about one site. It needn't be the lowest there, nor its charge the stable one. The cell has one defect for about 100 O, and a uniform background cancels any charge. Its O are matched to the perfect film's by the least movement, which also names any vacant site, and a distance from the defect is from the nearest of that site and its H. r²SCAN and LAK are meta-GGAs, and HSE06 is a screened hybrid. A shift is a core electron's binding energy, as XPS sees it, less its element's mean in the perfect cell. An initial-state shift has no hole, and is that of the depth of r²SCAN's 1s level, for the metals too. A shift with the hole comes from the cost in total energy of taking an electron from one atom's O 1s, In 3d, Ga 2p or Zn 2p shell and out of the cell, while the valence electrons relax, without spin, and the atoms and the other core electrons are held. That cost less the 1s level's depth is set against its mean over eight O, or two atoms of that metal, drawn at random from the perfect cell, and the difference is added to the initial-state shift. A defect's cell is aligned with the perfect one on the levels of the half of the atoms that lie furthest from the defect. The atoms described are any hydroxyl's O, the nearest metal to any H on metal and, where electrons are trapped, the nearby metal or pair of metals whose spheres gain most s electrons in r²SCAN. Beside an H, those must also match the metals that hold the electrons in our DFT code. If that leaves no O or no metal, the most changed one is added, which is that within 4 Å whose 1s level the defect moves most, up or down. In, Ga and Zn count as bonded to O within 2.65, 2.35 and 2.5 Å, and to H within 2.45, 2.2 and 2.25, and H to O within 1.3.", "film's_making": "The film is modelled by 8 cubic, periodic and stoichiometric cells of 180 atoms, with no surface and no hydrogen of their own. A learned potential cooled each from a melt, at 10 K/ps from 1,900 to 700 K, at no pressure. r²SCAN relaxed the cells to zero pressure, though a cube keeps a shear stress of about 1 GPa, and aged them: it put a vacancy (neutral, and +2) or a proton at each O, or a hydride beside each metal atom, relaxed, undid that and relaxed again, and kept any form that was over 0.04 eV lower with no O–O or metal–metal bond. A wider search can still find lower ones. A sputtered or ALD film isn't made so, and its structure may differ.", "known_errors": "An initial-state shift can have the wrong sign beside a defect: in our first 450 or so defects, r²SCAN's hole added 0.4 to 1.0 eV at a hydroxyl, and took 0.3 to 1.0 eV from a metal with trapped electrons, 0.2 ± 0.1 from a hydride's metal and 0.1 ± 0.2 from an O beside a vacancy. Beside a charged defect that was alone, with no free carriers, the shifts would be roughly 0.2 eV higher for each positive charge and lower for each negative one, which can be 100% of them, and that isn't added. The few drawn atoms leave the zero of the shifts with a hole unsure by about 0.04 eV, or 8% of a shift of 0.5 eV. In five defects' cells, a cutoff of 600 eV or four k-points moved r²SCAN's shifts by at most 0.01 eV, or 2% of their mean size. Between gases, such shifts were within about 5% of those of PySCF with all electrons, though each metal had only two or three gases. No larger cell was tried, and no second code has repeated a film.", "lab_check": "Against hydroxyls' measured O 1s shifts in eight crystalline hydroxides and oxyhydroxides, r²SCAN's were 14% (0.16 eV) off on average, mostly too small, which passes our bar of 25%. LAK's and HSE06's were 12% off. In amorphous InGaZnO₄, ZnGa₂O₄ and ZnAl₂O₄, seven separations of O 1s from a metal's line, less the same in that metal's own oxide, were 92% (0.23 eV) off in r²SCAN, which misses that bar, though the sources themselves scatter by 0.1 to 0.3 eV. The shifts of metal–metal bonds in GaSe and InSe had the right sign and were 33% too small, but are too few for a test. No shift at a vacancy or a hydride was checked.", "series": "XPS shifts: added H atoms in amorphous Ga₂O₃", "cell": {"name": "cell 3, site 144", "atoms_with_no_defect": "Ga72 O108", "side_Å": 12.74, "film's_density_g/cm³": 5.26}, "charge": "+1", "hydrogen_is": "a hydroxyl", "atoms_within_4_Å_of_the_defect_or_described_below,_by_their_numbers_in_this_cell,_xyz_in_Å": "H 180: 0.00 0.00 0.00; O 168: 0.41 -0.73 -0.55; O 160: -0.55 0.95 1.21; Ga 2: 1.26 -2.01 0.50; Ga 62: -0.51 -0.46 2.34; O 171: -1.45 -1.69 1.35; O 89: 1.27 -1.01 2.08; Ga 68: -2.42 -1.10 -0.06; Ga 25: 0.08 2.56 0.79; Ga 50: -0.12 -1.53 -2.25; O 165: -1.86 -1.85 -1.62; O 133: -1.09 3.01 -0.53; O 126: 1.80 2.71 0.10; O 77: -3.21 0.55 -0.29; O 178: -0.55 0.00 -3.30; O 79: 1.79 -1.41 -2.51; O 88: 3.45 0.45 -0.38; Ga 64: 2.84 0.04 -2.05; O 73: 1.83 1.58 -2.61; Ga 4: -2.82 2.31 -0.44; O 93: 0.38 -3.65 0.41; O 138: 3.02 -2.18 0.15; Ga 18: 3.36 1.86 0.89", "atoms": [{"line": "O 1s of atom 168", "is": "a hydroxyl's O", "neighbours_(and_how_many_O_each_metal_has)": "Ga at 1.87 Å (4 O), Ga at 1.95 Å (5 O); H at 1.002 Å", "from_the_defect_Å": 1.0, "in_the_perfect_film": "Ga at 1.83 Å (4 O), Ga at 1.87 Å (5 O), Ga at 2.19 Å (5 O)", "moved_from_there_Å": 0.41, "initial-state_shift_in_r²SCAN_eV": 0.52, "of_which_the_change_from_the_perfect_film_eV": 1.15, "shift_with_the_hole_eV": {"r²SCAN": 1.01, "LAK": 1.12, "HSE06": 1.03}}, {"line": "Ga 2p of atom 2", "is": "the most changed metal within 4 Å", "neighbours": "O at 1.80, 1.86, 1.87 and 1.87 Å; nearest metal Ga at 2.99 Å", "from_the_defect_Å": 2.43, "in_the_perfect_film": "O at 1.82, 1.83, 1.88 and 1.90 Å; nearest metal Ga at 2.98 Å", "moved_from_there_Å": 0.19, "initial-state_shift_in_r²SCAN_eV": 0.15, "of_which_the_change_from_the_perfect_film_eV": 0.47, "shift_with_the_hole_eV": {"r²SCAN": 0.2, "LAK": 0.21, "HSE06": 0.2}}], "other_atoms_within_4_Å": {"columns": "the atom (and its neighbours), its distance from the defect in Å, its initial-state shift in r²SCAN, and the change in that from the perfect film, in eV", "rows": ["O 160 (Ga2) 1.63 -0.26 0.26", "Ga 62 (4 O) 2.44 0.09 0.19", "O 171 (Ga3) 2.61 -0.02 0.35", "O 89 (Ga3) 2.64 0.42 0.21", "Ga 68 (4 O, was 5 O) 2.66 -0.12 0.35", "Ga 25 (4 O) 2.68 0.04 0.10", "Ga 50 (5 O) 2.72 -0.07 0.47", "O 165 (Ga3) 3.08 0.07 0.54", "O 133 (Ga3) 3.24 -0.04 -0.07", "O 126 (Ga3) 3.26 0.87 -0.03", "O 77 (Ga3) 3.27 0.27 0.16", "O 178 (Ga3) 3.34 0.38 0.40", "O 79 (Ga3, was Ga4) 3.39 -0.44 -0.04", "O 88 (Ga3) 3.50 0.36 -0.24", "Ga 64 (4 O) 3.50 0.29 0.01", "O 73 (Ga3) 3.56 0.74 0.34", "Ga 4 (4 O) 3.67 0.18 0.07", "O 93 (Ga3) 3.69 0.36 0.24", "O 138 (Ga3) 3.73 -0.08 0.36", "Ga 18 (5 O) 3.95 0.46 -0.07"]}, "initial-state_shifts_in_r²SCAN_of_the_cell's_107_O_other_than_a_hydroxyl's": {"mean_change_from_the_perfect_film_of_the_13_within_4_Å_eV": 0.19, "greatest_eV": {"here": 0.87, "at_the_same_sites_in_the_perfect_film": 0.91}, "number_over_+0.8_eV": {"here": 1, "at_the_same_sites_in_the_perfect_film": 1}}, "rough_addition_to_the_shifts_beside_the_defect_if_it_were_alone,_with_no_background_or_free_carriers,_as_a_point_charge_in_the_film's_calculated_static_permittivity_eV": 0.24, "mean_seconds_for_one_hole_on_16_vCPUs,_with_the_last_two_starting_from_r²SCAN's_orbitals": {"the start in PBEsol": 284, "r²SCAN": 348, "LAK": 366, "HSE06": 2746}, "run_times": ["r²SCAN ground state, with core levels and field gradients, in VASP, 2 runs (180 to 181 atoms): 475 to 990 s each on 16 vCPUs (AMD EPYC, Intel Xeon).", "single points with a core hole in r²SCAN, then LAK, then HSE06, in VASP, 2 runs (181 atoms): 3,103 to 4,390 s each on 16 vCPUs (AMD EPYC).", "LAK ground state, with core levels and field gradients, in VASP (181 atoms): 544 s on 16 vCPUs (Intel Xeon).", "HSE06 ground state, with core levels and field gradients, in VASP (181 atoms): 3,809 s on 16 vCPUs (AMD EPYC)."]}